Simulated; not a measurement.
{"material": "amorphous Al₃O₃N", "defect": "interstitial F", "method": "These results are calculated by density functional theory, in the hybrid HSE06 unless a key names another functional. The film is modelled by 6 periodic cells, with no surface, which were chosen from 12 for a low energy and a wide gap. First the learned potential PET-MAD-S 1.6 quenched them from the melt at about 60 K/ps, with springs to keep hot anions from pairing. r²SCAN then aged each by keeping whichever of over 100 local disturbances lowered it, and r²SCAN+rVV10 relaxed it to zero stress. Plain r²SCAN then relaxed its atoms once more. Each site is a random hollow of a cell. The film only relaxes about the defect, and isn't melted or annealed with it, so an impurity that was there during growth may be bonded otherwise. The search can move the defect by a bond or more, and to another place at each charge. Our plane-wave PAW DFT code relaxed each charge at fixed volume and spin, first in r²SCAN (500 eV) from distorted starts and from the neighbouring charges' structures, and then in HSE06 (450 eV) from the best of those, at the k-point (¼, ¼, ¼), with Γ too for the band edges. Spin–orbit coupling and zero-point motion are left out. Charged cells have Kumagai and Oba's correction, and vertical levels that of Gake et al., both in our own code, with the film's dielectric constants from perturbation theory in r²SCAN, at Γ in one to three of its cells.", "known_error": "In our tests, mostly on vacancies, H and main-group guests in oxides and nitrides, a site's thermodynamic level in HSE06 moved by 0.05 eV in VASP at the same structures (root mean square), by 0.2 in a cell four times as large, and by 0.2 with 60% more starts, which moved a mean of six sites by 0.1. Most hardly moved, and a few by 1 eV or more. Those starts moved HSE06's vertical levels by 0.4 eV, and formation energies in both HSE06 and r²SCAN by 0.2, apart from two sites in Si₃N₄. Where we compared them, HSE06's gaps of such cells lay from about 1.5 eV under measured ones (SiO₂ and AlN) to about 1 over (Nb₂O₅), so whether a level near an edge is in a real film's gap isn't settled.", "check_against_measurements": "We found no measured level of an identified defect in an amorphous nitride. In HSE06, eleven vertical levels in amorphous oxides were 0.9 eV from measured absorption, photoemission and detrapping energies (root mean square), which misses our bar of 0.6, though an absorption also has the attraction that these leave out. The error in a change was 1.2 eV, against 2.1 for predicting none. HSE06's thermodynamic levels in two silicate glasses failed against redox potentials in melts: under 80% of pairs were in order, and changes were worse than predicting none. A melt compensates each charge and these cells don't, and the errors follow the defect's charge, by about 1 eV for each unit.", "definitions": "A level is the Fermi level at which two relaxed charges are equal in energy, whatever barrier lies between them. A vertical level keeps the atoms of its first charge, and has no attraction between electron and hole. Each method's edges are its own highest filled and lowest empty levels of the same cell with nothing added. They can be tail states, and they and the film's own traps can lie on the miscoordinated atoms that a fast quench leaves. U is the level at which a charge gains an electron less that at which it loses one. It is given only at sites where every carrier is on or beside the defect, so its mean needn't be the difference of the mean levels. A carrier counts as spread if under about half of it lies in a sphere of 15 atoms' volume. So small a cell can't hold a shallow, hydrogen-like state. A state with no unpaired electron is spin-restricted. Each method has its own state of each charge, which is the lowest that it found, except that one with a spread carrier has to be 0.7 eV lower to count, and one with a carrier trapped elsewhere 0.5 eV. Charges that weren't tried can be lower, as the film itself can trap further carriers. A bond is any contact within 0.45 Å of the covalent radii's sum that no third atom bridges at over 80°. Formation energies have the Fermi level at the method's own valence edge, and exchange atoms with F₂ molecules. They leave out what the glass itself gained, where undoing the defect shows a gain. An atom's spin or share is that in its Voronoi cell.", "charges_tried": ["0", "−1"], "site": "3 of 6", "place_angstrom": [2.04, 2.42, 10.19], "the_host_cells_atoms_by_number_of_bonds_in_r2scan": {"Al": {"4": 30, "5": 18}, "N": {"4": 16}, "O": {"2": 2, "3": 42, "4": 4}}, "structure_before_relaxing_made_from_the_r2scan_host": {"lattice_angstrom": [[10.847, -0.147, 0.051], [-0.147, 10.408, 0.004], [0.052, 0.003, 10.588]], "positions_angstrom": {"Al1": [5.86, 2.33, 2.82], "Al2": [1.14, 2.17, 2.41], "Al3": [4.69, 9.88, 2.21], "Al4": [3.04, 9.25, 5.79], "Al5": [9.18, 1.27, 5.56], "Al6": [9.52, 7.9, 7.76], "Al7": [4.68, 2.75, 0.03], "Al8": [5.92, 0.43, 5.23], "Al9": [10.06, 4.05, 5.0], "Al10": [2.42, 0.37, 0.4], "Al11": [1.99, 4.56, 0.81], "Al12": [1.47, 9.47, 2.86], "Al13": [9.42, 0.14, 8.49], "Al14": [7.47, 4.76, 3.58], "Al15": [8.58, 6.96, 5.3], "Al16": [4.9, 5.18, 2.05], "Al17": [6.89, 4.05, 8.96], "Al18": [5.64, 7.98, 4.81], "Al19": [2.44, 7.37, 8.73], "Al20": [6.34, 5.87, 6.72], "Al21": [0.89, 0.47, 5.05], "Al22": [10.2, 4.46, 2.13], "Al23": [5.68, 1.52, 8.08], "Al24": [4.37, 9.82, 9.83], "Al25": [8.96, 5.16, 7.71], "Al26": [10.89, 2.48, 7.29], "Al27": [6.15, 7.39, 1.9], "Al28": [7.28, 9.1, 10.59], "Al29": [8.81, 2.18, 2.23], "Al30": [2.03, 5.33, 3.52], "Al31": [9.88, 5.41, 10.22], "Al32": [7.65, 1.55, 0.05], "Al33": [7.11, 3.13, 5.82], "Al34": [10.86, 2.39, 10.4], "Al35": [1.05, 7.64, 5.66], "Al36": [4.49, 4.1, 4.77], "Al37": [3.51, 6.43, 6.39], "Al38": [8.67, 9.84, 3.88], "Al39": [9.2, 7.65, 2.17], "Al40": [1.35, 4.98, 6.85], "Al41": [6.47, 8.73, 7.71], "Al42": [3.14, 1.87, 6.47], "Al43": [3.14, 7.53, 0.86], "Al44": [1.42, 9.88, 8.01], "Al45": [0.61, 7.22, 1.1], "Al46": [10.03, 10.27, 1.04], "Al47": [3.24, 3.97, 8.44], "Al48": [5.34, 6.79, 9.55], "N49": [9.84, 6.17, 1.33], "N50": [2.04, 6.25, 1.81], "N51": [10.41, 4.31, 6.87], "N52": [2.11, 8.34, 7.2], "N53": [4.8, 6.65, 0.9], "N54": [2.94, 9.36, 1.62], "N55": [2.71, 5.7, 8.02], "N56": [0.28, 4.31, 0.18], "N57": [7.26, 4.31, 7.17], "N58": [1.93, 5.99, 5.39], "N59": [0.84, 1.2, 0.79], "N60": [6.37, 2.37, 9.6], "N61": [6.18, 3.52, 4.22], "N62": [-0.07, 8.85, 1.8], "N63": [8.71, -0.05, 10.26], "N64": [1.57, 9.09, 4.64], "O65": [4.05, 1.11, 0.27], "O66": [1.88, 3.29, 7.37], "O67": [5.08, 3.45, 1.61], "O68": [7.68, 0.53, 4.61], "O69": [6.18, 9.21, 5.92], "O70": [4.01, 10.74, 5.91], "O71": [8.46, 3.96, 2.39], "O72": [9.21, 0.36, 2.44], "O73": [1.53, 0.82, 3.41], "O74": [4.01, 7.81, 5.34], "O75": [1.78, 0.65, 6.67], "O76": [6.71, 6.66, 5.12], "O77": [5.5, 5.04, 9.3], "O78": [10.02, 6.49, 8.78], "O79": [7.69, 8.11, 1.38], "O80": [3.37, 2.87, 5.1], "O81": [7.11, 1.71, 1.76], "O82": [9.13, 1.43, 7.29], "O83": [5.59, 9.62, 0.63], "O84": [3.95, 8.03, 9.59], "O85": [6.5, 5.83, 2.6], "O86": [10.93, 1.62, 8.85], "O87": [5.53, 8.53, 3.12], "O88": [6.33, 1.68, 6.46], "O89": [3.89, 5.17, 3.5], "O90": [9.89, 10.2, 5.06], "O91": [8.23, 9.2, 7.74], "O92": [0.24, 4.96, 3.65], "O93": [4.14, 2.42, 7.94], "O94": [1.62, 7.53, 10.26], "O95": [5.42, 7.16, 7.59], "O96": [10.42, 2.67, 2.74], "O97": [10.18, 7.5, 6.08], "O98": [-0.25, 9.47, 8.3], "O99": [6.72, 7.94, 9.44], "O100": [3.24, 3.76, 10.23], "O101": [8.67, 2.87, 5.01], "O102": [8.14, 6.7, 7.09], "O103": [2.55, 10.19, 9.34], "O104": [8.51, 4.61, 9.43], "O105": [8.79, 5.36, 4.62], "O106": [0.13, 2.18, 5.47], "O107": [5.47, 10.18, 8.47], "O108": [4.74, 5.15, 6.16], "O109": [8.63, 8.07, 3.82], "O110": [5.2, 0.76, 3.4], "O111": [9.16, 2.33, 0.44], "O112": [2.15, 3.59, 2.28], "F113": [2.04, 2.42, 10.19]}}, "gap_in_hse06_ev": 4.9, "gap_in_r2scan_ev": 3.96, "levels": [{"charges": "0/−1", "above_valence_edge_in_hse06_ev": 1.18, "below_conduction_edge_in_hse06_ev": 3.72, "above_valence_edge_in_r2scan_ev": 0.55, "notes_on_hse06": ["Here a carrier lies mainly on the film's atoms beyond the defect's first neighbours at charge 0, in a trap that the film has anyway or that the defect made."]}], "states_in_hse06": [{"charge": "0", "unpaired_electrons": 1, "carriers": "some trapped elsewhere in the film", "lowest_of_the_charges_tried_at_fermi_levels": "below 1.18 eV", "formation_energy_in_hse06_ev": -1.21, "formation_energy_in_r2scan_ev": -1.57, "bonds_of_the_added_F": "Al at 1.76, Al at 1.92 Å", "atoms_with_most_spin": [{"atom": "N58", "spin": 0.78, "from_the_added_atom_angstrom": 5.5, "bonds": "Al at 1.89, Al at 1.92, Al at 1.99 Å"}], "other_minima": [{"uncorrected_energy_over_this_in_hse06_ev": 0.17, "unpaired_electrons": 1}], "unpaired_electrons_tried_in_either_method": [1], "starts": {"HSE06": 2, "r²SCAN": 15}, "largest_force_ev_per_angstrom": 0.028, "relaxed_positions_of_atoms_that_moved_over_0.15_angstrom": {"Al10": [2.29, 0.98, -0.11], "Al24": [4.26, 9.83, 9.97], "Al37": [3.85, 6.52, 6.73], "Al47": [3.01, 3.79, 8.54], "Al48": [5.38, 6.81, 9.69], "N58": [1.73, 5.96, 5.24], "O65": [4.01, 1.24, 0.17], "O66": [1.81, 3.25, 7.23], "O77": [5.81, 5.18, 9.36], "O86": [10.69, 1.64, 8.82], "O100": [3.48, 4.09, 10.28], "O104": [8.66, 4.55, 9.39], "F113": [2.06, 2.41, 9.49]}}, {"charge": "−1", "unpaired_electrons": 0, "lowest_of_the_charges_tried_at_fermi_levels": "above 1.18 eV", "formation_energy_in_hse06_ev": -0.03, "formation_energy_in_r2scan_ev": -1.02, "correction_included_in_hse06_ev": 0.09, "bonds_of_the_added_F": "Al at 1.77, Al at 1.92 Å", "unpaired_electrons_tried_in_either_method": [0], "starts": {"HSE06": 1, "r²SCAN": 11}, "largest_force_ev_per_angstrom": 0.019, "relaxed_positions_of_atoms_that_moved_over_0.15_angstrom": {"Al7": [4.78, 2.89, 0.03], "Al10": [2.3, 0.97, -0.09], "Al24": [4.28, 9.83, 9.97], "Al47": [2.98, 3.79, 8.56], "N54": [3.05, 9.27, 1.67], "O65": [4.03, 1.25, 0.16], "O66": [1.79, 3.22, 7.23], "O77": [5.8, 5.14, 9.47], "O86": [10.67, 1.64, 8.83], "O100": [3.46, 4.07, 10.31], "O104": [8.66, 4.53, 9.37], "F113": [2.05, 2.4, 9.49]}}]}